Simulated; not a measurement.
{"fragment": "ZnF2", "formula": "ZnF2", "face": "Ir(111)", "about": "Part of a network of reactions for the thermal atomic layer deposition of Ir on itself. The slab was cut from the crystal at rev-vdW-DF2's lattice (a = 3.859 Å), and is 11.1 Å thick, with its lowest 67% of atoms held. In rev-vdW-DF2's tests of this slab with Cl, CO and an adatom, a finer k-mesh than the energies' moved an energy of adsorption by up to 0.02 eV (1.0%), a wider cell (where the site was the same) by 0.05 eV (2.3%), and more held layers by 0.06 eV (2.9%), where the percentages are of those energies' mean size.", "method": "Plane-wave PAW DFT. rev-vdW-DF2 made the structures and vibrations, from starts that learned potentials proposed, and r²SCAN+rVV10, optB88-vdW and RPBE are single points on those structures. optB88-vdW is close kin to rev-vdW-DF2, so their agreement shows little, and RPBE has no dispersion, so it binds large fragments too weakly. A star marks what is adsorbed. Each fragment is alone in its cell on a clean face, where a film that grows is crowded and rough. Energies are electronic, with no zero-point energy unless they say so. The slab is Ir96, with its lowest 64 atoms held, in a cell of 1.03 nm² by 27.5 Å, with a dipole correction. Its k-mesh is 2×2 shifted for structures and 3×3 shifted for energies, which are extrapolated from a Gaussian smearing of 0.2 eV. Each energy had a search for lower electronic states. rev-vdW-DF2's also tested for a magnet, and the other methods have spin only where it found one. Free molecules and solids were relaxed in rev-vdW-DF2 too, in cells and meshes of their own, and each method has one cutoff for them and the slab. Atoms count as bonded within 1.22 times the sum of their covalent radii plus 0.1 Å, and hollows of different stacking aren't told apart. Wavenumbers are with the slab held still, so by the reduced mass the stretch of a bond to one of its atoms is too low, by up to about half where that atom is much the lighter.", "search": "The learned potential PET-MAD relaxed 112 starts, which were made by docking it at random sites. It then tried 64 changes to the lowest. Another learned potential relaxed 144 more starts. DFT relaxed 4 of the proposed structures.", "known_errors": ["Against 9 binding energies of H, O and small molecules on Ru, Rh and Ir, derived from measurements, the mean absolute error was 0.33 eV (29% of the mean size) in rev-vdW-DF2, 0.49 (43%) in r²SCAN+rVV10, 0.33 (29%) in optB88-vdW and 0.29 (25%) in RPBE. In rev-vdW-DF2, all of them were too strong. RPBE's error is mostly that of NH₃ and two alkanes, which it binds too weakly or not at all. In rev-vdW-DF2, 7 differences between them of over 0.2 eV (0.61 on average) were 25% off, and 100% had the right sign. So rev-vdW-DF2 missed our pass mark (0.2 eV and 25%, with differences under 50% off and 85% right in sign). Trends between faces are barely tested. No measured case had a halogen, a precursor or a large ligand, or was on Mo or a compound.", "In all 26 whole reactions that were checked against tabulated enthalpies (of metal halides, carbonyls and RuO₄), all four methods put the way from the gaseous precursor to the film too far uphill, by a mean 1.6 to 1.9 eV a molecule (47% to 57% of the mean size). Their spread doesn't show this error, and how it's shared among the steps is unknown.", "A random 75 early fragments were searched again, about three times as hard and from another seed. In rev-vdW-DF2 that found a state over 0.1 eV lower (3% of a mean formation energy) in 6 of them, by at most 0.8 eV. The larger ones among them had had about 50 to 65 starts on PET-MAD, where later ones have 112."], "adsorption_energy_eV": {"reaction": "ZnF2(g) → ZnF2*", "rev-vdW-DF2": -1.35, "r²SCAN+rVV10": -1.75, "optB88-vdW": -1.39, "RPBE": -0.7, "range": "1.05 eV, 81% of their mean size (0.40 eV without RPBE)", "signs": "agree"}, "formation_energy_eV": {"reaction": "Zn(solid) + 2 HF(g) → ZnF2* + H2(g)", "rev-vdW-DF2": -0.93, "r²SCAN+rVV10": -1.17, "optB88-vdW": -1.08, "RPBE": -0.54, "range": "0.63 eV, 68% of their mean size (0.24 eV without RPBE)", "signs": "agree"}, "desorption": {"about": "Whole, by detailed balance with an ideal gas, assuming that every collision sticks with no barrier, on 15 sites a nm². It may react sooner. The adsorbate's atoms vibrate harmonically on a rigid slab, with imaginary modes and those under 50 cm⁻¹ raised to that, which understates the entropy of what is loosely bound.", "°C": [200, 300, 400], "rev-vdW-DF2_zero_point_change_on_adsorbing_eV": 0.0, "free_energy_of_adsorption_at_10_Pa_eV": {"rev-vdW-DF2": [-0.28, -0.06, 0.15], "r²SCAN+rVV10": [-0.68, -0.46, -0.25], "optB88-vdW": [-0.31, -0.1, 0.11], "RPBE": [0.38, 0.59, 0.8]}, "log10_rate_constant_per_s": {"rev-vdW-DF2": [1.0, 3.3, 5.0], "r²SCAN+rVV10": [-3.3, -0.2, 1.9], "optB88-vdW": [0.6, 3.0, 4.7], "RPBE": [7.9, 9.0, 9.8], "range": [11.2, 9.2, 7.9], "range_without_RPBE": [4.3, 3.5, 3.1]}}, "in_rev-vdW-DF2": {"bonded": "Zn to 2 Ir; F to 1 Ir", "bonds_to_the_slab_Å": {"Zn1–Ir(s)": [2.62, 2.62], "F2–Ir(s)": [2.06]}, "own_bonds_Å": {"Zn1–F2": 2.12, "Zn1–F3": 1.77}, "bader_charge_e": -0.3, "bader_charges_e": {"Zn1": 1.0, "F2": -0.63, "F3": -0.67}, "work_function_eV": {"clean": 5.75, "with_it": 6.87}, "d_band_centre_of_the_bonded_atoms_when_clean_eV": -2.13, "largest_move_of_a_slab_atom_Å": 0.06, "wavenumbers_cm-1": "47 49 60 72 119 140 232 396 618", "poses_and_their_eV_above_it_on_the_structures_mesh": [["Zn to 2 Ir; F to 1 Ir", 0.0], ["Zn to 3 Ir; F to 1 Ir (×2)", 0.09]], "structure_Å": "Zn1 0.00 0.00 2.22; F2 0.01 2.11 2.11; F3 0.00 -0.62 3.88; Ir(s) 1.40 -0.12 0.01; Ir(s) -1.39 -0.11 0.01; Ir(s) 0.00 2.28 0.05"}, "run_times": ["a search for a fragment's poses with the learned potential PET-MAD (99 atoms): 763 s on 16 vCPUs (Intel Xeon).", "relaxations with a learned potential, and not DFT (99 atoms): 19 s on one shared H100.", "rev-vdW-DF2 relaxation of a slab, 5 runs (96 to 99 atoms): 58 to 216 s each on 16 vCPUs (AMD EPYC, Intel Xeon).", "rev-vdW-DF2 single point on a slab, with a search for lower electronic states, 4 runs (96 to 99 atoms): 30 to 1,444 s each on 16 vCPUs (AMD EPYC, Intel Xeon).", "r²SCAN+rVV10 single point on a slab, with a search for lower electronic states, 2 runs (96 to 99 atoms): 206 to 285 s each on 16 vCPUs (AMD EPYC).", "optB88-vdW single point on a slab, with a search for lower electronic states, 2 runs (96 to 99 atoms): 52 to 105 s each on 16 vCPUs (AMD EPYC).", "RPBE single point on a slab, with a search for lower electronic states, 2 runs (96 to 99 atoms): 39 to 143 s each on 16 vCPUs (AMD EPYC, Intel Xeon).", "rev-vdW-DF2 force constants of an adsorbate by finite differences in the DFT code (99 atoms): 385 s on 16 vCPUs (AMD EPYC)."]}